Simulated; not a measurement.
{"formula": "YbP", "space_group": "Fm-3m", "property": "the elastic constants, and the bulk, shear and Young's moduli", "method": {"name": "small strains, starting from the crystal as relaxed in rVV10", "program": "VASP 6.6.1", "run_in": "rVV10", "as_run": ["VASP strained the relaxed crystal, in rVV10."], "in_general": "The cell is strained slightly along each independent direction, its atoms are relaxed, and the elastic constants are read from the stresses, in the ground state's own method and magnetic order. The moduli are Hill's means for a dense polycrystal at 0 K. They say how a perfect crystal gives at first, and nothing of when it yields or breaks. Our DFT code, VASP or ABINIT gives the forces and stresses, and our own scripts fit the constants to them. Outside our DFT code they also relax the atoms, and they correct VASP's stress for its cutoff."}, "notes": ["VASP strained the relaxed crystal, in rVV10."], "values": {"bulk_modulus_in_GPa": 69, "shear_modulus_in_GPa": 40, "Young's_modulus_in_GPa": 101}, "structure": {"cell": {"a": 5.641}, "sites": [["Yb", "4a", 0, 0, 0], ["P", "4b", 0.5, 0.5, 0.5]], "relaxed_in": "rVV10", "starting_structure": "a calculated one from the Materials Project"}, "notes_on_the_results": {"notes": ["Elastic constants in GPa (atoms relaxed under strains of about 2%): C₁₁ = 168, C₁₂ = 19.6, C₄₄ = 26.1.", "A polycrystal, by Hill's mean: bulk modulus 69.2 GPa, shear modulus 40.3 GPa, Young's modulus 101 GPa, Poisson's ratio 0.26."]}, "run_times": {"this_calculation": ["The learned potential PET-OMat, finite-difference Hessian to precondition DFT's relaxation, 2 runs (2 atoms): 1 s each on 4 vCPUs (AMD EPYC).", "VASP, rVV10 relaxation in a fixed cell for the elastic constants, 2 runs (2 atoms, 21×21×21 k-mesh, 1 step): 4.0 to 4.1 min each on 16 vCPUs.", "Together these used 2.2 vCPU-hours."]}}